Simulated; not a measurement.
{"formula": "LiGd(CO3)2", "space_group": "C2/c", "property": "relaxed structure and formation energy", "method": {"name": "r²SCAN", "program": "dft", "known_error": "On oxides and halides in our tests, it missed measured formation enthalpies by 0.07 eV per atom and volumes by 1% on average. Its competing phases and elements may have used any of our builds. Put on one zero, their energies agreed within 0.13 meV per atom in nine of ten, but about one magnetic run in fifty ended in another state."}, "notes": ["A learned potential took the relaxation's first steps, and DFT finished it. No distortion of lower symmetry was looked for, except any that an order of spins or orbitals brings, so the crystal may be unstable against one.", "The hull is built from a list of measured and predicted phases of these elements, in the same method. Most of those were relaxed by a learned potential and then loosely by DFT, which in a few left the potential's cell as it was.", "A label such as O1 counts that element's sites, in the structure's order.", "Our list of phases has no other structure of this formula, so none was compared.", "The gap in r²SCAN is typically 20 to 30% too narrow, by our tests.", "r²SCAN can choose the wrong magnetic order, or give one to a crystal that really has none."], "caution": "Some of these results are doubtful; see the notes after them.", "structure": {"cell": {"a": 9.823, "b": 7.668, "c": 6.73, "beta": 124.21}, "sites": [["Li", "4e", 0, 0.2463, 0.25], ["Gd", "4e", 0, 0.8049, 0.25], ["C", "8f", 0.2297, 0.4476, 0.6298], ["O", "8f", 0.1192, 0.3317, 0.5616], ["O", "8f", 0.1196, 0.0779, 0.1908], ["O", "8f", 0.2004, 0.4067, 0.0203]], "relaxed_in": "r²SCAN", "before_relaxation": {"source": "a guess, made by putting other elements into another crystal's structure, and relaxing or resizing it with learned potentials", "space_group": "C2/c", "cell": {"a": 9.875, "b": 7.679, "c": 6.709, "beta": 124.68}, "sites": [["Li", "4e", 0, 0.2432, 0.25], ["Gd", "4e", 0, 0.8056, 0.25], ["C", "8f", 0.2286, 0.4478, 0.6293], ["O", "8f", 0.1172, 0.3327, 0.5607], ["O", "8f", 0.1194, 0.079, 0.1903], ["O", "8f", 0.1997, 0.4057, 0.0201]]}}, "values": {"formation_energy_eV_per_atom": -2.295, "energy_above_hull_meV_per_atom": 0, "cohesive_energy_eV_per_atom": 6.08, "band_gap_eV": 4.1, "gap_is_direct": false, "least_direct_gap_eV": 4.24, "density_g_per_cm3": 4.5, "volume_Å3_per_atom": 10.48, "magnetic_order": "ferromagnetic", "kind_of_order_is_decided_in_this_method": false, "net_moment_μB_per_formula_unit": 7.0, "dimensions_of_bonding": 3, "is_polar": false, "nearest_neighbours_Å": {"C–O": 1.27, "Li–O": 1.85, "Gd–O": 2.4}, "neighbours": {"Li": "4 O (2 at 1.85 and 2 at 1.93 Å) [LiO₄, with angles of 94, 96, 113 and 139°]", "Gd": "10 O at 2.40 to 2.66 Å", "C": "3 O (1 at 1.27, 1 at 1.28 and 1 at 1.30 Å)", "O1": "1 C at 1.27 Å, 1 Li at 1.85 Å and 1 Gd at 2.40 Å", "O2": "1 C at 1.30 Å, 1 Li at 1.93 Å and 2 Gd at 2.54 and 2.66 Å", "O3": "1 C at 1.28 Å and 2 Gd at 2.41 and 2.56 Å"}, "shortest_distances_of_other_pairs_Å": {"Li–Gd": 3.38}, "lowest_mixture_of_other_formulas": [{"formula": "Gd2(CO3)3", "space_group": "I2_13", "share_of_atoms": 0.7, "formation_energy_eV_per_atom": -2.402, "structure_is_by_analogy": true}, {"formula": "Li2CO3", "space_group": "C2/c", "share_of_atoms": 0.3, "formation_energy_eV_per_atom": -2.024, "structure_is_from": "the Materials Project"}], "energy_above_that_mixture_meV_per_atom": -7}, "notes_on_the_results": {"notes": ["The lowest orders that were compared lie within 1 meV per magnetic atom of each other, so in this method the crystal would order only below about 10 K, if at all, unless other pairs of spins couple more strongly.", "Through its 4 O, Li shares edges with 3 Gd, and corners with 4 C. Through its 10 O, Gd shares edges with 3 Li, 4 Gd and 2 C, and corners with 6 C. Through its 3 O, C shares an edge with 1 Gd, and corners with 2 Li and 3 Gd.", "The formation energy is relative to bcc Li, ferromagnetic hcp Gd, graphite and O₂ molecules.", "The relaxed crystal is itself among the listed phases, one built by analogy with a form of LiLaC₂O₆.", "The magnetic order is undecided, since the lowest states are too close to rank with confidence.", "The gap depends on the order: in r²SCAN and on the same k-points, another state, with opposed spins and no net moment, has a gap that is 0.10 eV wider.", "The band gap runs from the top of the valence bands at the zone-boundary point k = (1, 0, 0) in the majority spin to the bottom of the conduction bands at the zone-boundary point k = (1, 0, 0) in the other. The least direct gap within one spin lies at the zone-boundary point k = (1, 0, 0). Here k is in the reciprocal axes of the conventional cell."]}, "run_times": {"relaxation_and_ground_state": ["The learned potential PET-OMat, first guess at the structure, which DFT may not use (20 atoms): 8 s on 4 vCPUs (AMD EPYC).", "r²SCAN single point, 5 runs (20 atoms, spin-polarised): from 15 s (32 k-points, light settings) to 21 s (48 k-points) on 4 vCPUs (Intel Xeon), summing to 89 s.", "r²SCAN single point, 11 runs (spin-polarised): from 5 s (40 atoms, 16 k-points, light settings) to 54 s (40 atoms, 96 k-points) on 16 vCPUs, summing to 3.1 min.", "r²SCAN relaxation (20 atoms, 48 k-points, spin-polarised, 6 steps): 22 s on 16 vCPUs (Intel Xeon).", "r²SCAN single point with band energies, 2 runs (20 atoms, 192 k-points, spin-polarised): 9 s (bands at 5 k-points) and 31 s (bands at 98 k-points) on 16 vCPUs.", "Together these used 73 vCPU-minutes."]}}